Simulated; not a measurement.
{"molecule": "(CF3)2CHOH", "what": "The cross section and rate for the ionisation of hexafluoroisopropanol by electrons, with its polarisability, in the gas", "formula": "C3H2F6O", "smiles": "OC(C(F)(F)F)C(F)(F)F", "about": "Each species is calculated as one molecule in vacuum, in its lowest form found. Molecules are chosen to fill series, and some have never been made.", "series": ["The ions of fluorinated alcohols, in the gas"], "method": {"structure": "The lowest form found of the neutral, a singlet, from starts that the learned potential OrbMol-v2 proposed. It was relaxed in ωB97X-D3(BJ), in PySCF.", "cross_section": "The binary-encounter-Bethe (BEB) model of Kim and Rudd (Phys. Rev. A 50, 3954), a formula with no fitted constant, on the binding and kinetic energies of Hartree–Fock orbitals from PySCF 2.15.1. Those are in def2-TZVP. The level with the largest share (100%) of the orbital that ωB97X-D3(BJ)'s ion lacks is moved to ωB97M-V's vertical ionisation energy, as is any that lies above that, and the others keep Hartree–Fock's energies, which are often too deep. The rates depend strongly on those levels, so they're rougher than the peak. It's the total over all the ions that a collision gives, but leaves out excitation followed by autoionisation. Orbitals of like energies are listed together.", "on_G₀W₀'s_levels": "The same sum, on ωB97X-D3(BJ)'s orbitals in that basis, with their binding energies from PySCF's G₀W₀ (density-fitted, by analytic continuation), and with no level moved. Each estimates a band of the photoelectron spectrum, without spin–orbit coupling, though beyond about 20 eV a real band often breaks up into satellites. Levels that DFT puts deeper than 40 eV only keep DFT's energies, and are marked so. A level's make-up is Löwdin's, in the free atoms' orbitals.", "dipole_and_polarisability": "ωB97M-V without its VV10 term, in PySCF, with all electrons in x2c-TZVPPall and diffuse functions. The polarisability is the electronic part alone, from the dipole in small static fields."}, "checks_against_measurements": ["On 13 measured peak cross sections of main-group molecules (etchants, CO2 and halides of Si, Ga, Ge and Sn), BEB on Hartree–Fock's levels is off by a mean of 1.54 Å² (20.6%), and it misses the limits that were set beforehand (20% in values, 50% in their differences, and 85% of those with the right sign). Its mean signed error is -9.8%, and its largest is 3.71 Å². Its differences between related molecules are 38% off, and 10 of the 11 that are clearly not zero have the right sign. On those 13, BEB on G₀W₀'s levels is off by 22.7%, and misses the limits too. On 7 more (alcohols, oxides of nitrogen and C2H2), which are too few to judge, the two are off by 12.5% and 20.6%, or 16.1% and 19.5% with a rough value for SiMe4.", "The rates, and the cross sections away from the peak, aren't checked.", "On 240 measured photoelectron bands up to 20 eV, of 50 small closed-shell molecules with no metal (matched in order), G₀W₀ is off by a mean of 0.24 eV (1.6%) and at most 1.0 eV, which passes the limit of 3% that was set beforehand. On 58 measured first bands of closed shells, many with heavy atoms, G₀W₀ is off by a mean of 0.15 eV (1.3%) and at most 0.5 eV, which passes the limit of 3% that was set beforehand. Radicals' aren't checked.", "On 16 measured polarisabilities (of hydrides, halides, three metallocenes and OsO4), ωB97M-V is off by a mean of 0.31 Å³ (3.6%), which passes the limit of 6% that was set beforehand, as do its trends. Its mean signed error is -2.2%, and its largest is 0.93 Å³. Its differences between related molecules are 11% off, and 23 of the 23 that are clearly not zero have the right sign."], "vertical_ionisation_energy_eV": {"ωB97M-V": 12.15, "PBE0-D3(BJ)": 11.91, "r²SCAN-D4": 11.55, "B2GP-PLYP-D3(BJ)": 12.4, "CCSD(T)": 12.39}, "Hartree–Fock_orbitals_[binding_eV,kinetic_eV,electrons]": [[14.1, 68.4, 2, "moved to the ionisation energy"], [15.3, 58.9, 2], [17.1, 72.3, 2], [17.9, 59.7, 2], [18.3, 93.7, 6], [18.8, 87.7, 6], [18.9, 75.3, 2], [19.8, 85.4, 6], [20.3, 79.8, 2], [22.2, 61.3, 2], [22.8, 75.4, 4], [23.3, 70.9, 4], [23.4, 64.3, 2], [25.5, 71.6, 2], [27.2, 77.0, 2], [30.1, 56.8, 2], [39.1, 68.7, 2], [45.1, 105.1, 8], [47.7, 91.0, 4], [312.3, 436.3, 6], [561.1, 794.4, 2], [717.3, 1013.3, 12]], "BEB_cross_section_Å²": {"15 eV": 0.148, "20 eV": 0.817, "30 eV": 3.97, "50 eV": 8.17, "70 eV": 10.1, "100 eV": 11.2, "200 eV": 10.6, "500 eV": 7.11, "1000 eV": 4.56}, "its_peak": {"eV": 121, "Å²": 11.3}, "BEB_rate_coefficient_for_Maxwellian_electrons_m³_per_s": {"kT = 2 eV": {"value": 2.5e-17, "with_the_methods'_highest_and_lowest_ionisation_energies": [2.3e-17, 3.3e-17]}, "kT = 3 eV": {"value": 3.6e-16, "with_the_methods'_highest_and_lowest_ionisation_energies": [3.4e-16, 4.2e-16]}, "kT = 5 eV": {"value": 4.3e-15, "with_the_methods'_highest_and_lowest_ionisation_energies": [4.2e-15, 4.5e-15]}, "kT = 10 eV": {"value": 3.9e-14, "with_the_methods'_highest_and_lowest_ionisation_energies": [3.8e-14, 4e-14]}}, "on_G₀W₀'s_levels": {"G₀W₀_levels_[binding_eV,kinetic_eV,electrons,make-up]": [[12.5, 70.3, 2, "67% O 2p"], [14.0, 63.7, 2, "42% O 2p"], [15.2, 79.9, 2, "63% F 2p"], [15.8, 96.2, 4, "99% F 2p"], [16.1, 82.2, 2, "75% F 2p"], [16.2, 92.7, 4, "96% F 2p"], [16.5, 90.4, 2, "98% F 2p"], [16.8, 80.2, 2, "68% F 2p"], [17.2, 71.3, 2, "61% F 2p"], [17.4, 85.5, 6, "98% F 2p"], [17.9, 67.6, 2, "63% F 2p"], [20.2, 63.1, 2, "43% F 2p, 25% O 2p"], [20.4, 74.0, 2, "70% F 2p, 22% C 2p"], [20.9, 76.3, 4, "70% F 2p"], [21.2, 64.3, 4, "54% F 2p, 30% C 2p"], [23.1, 74.6, 2, "53% F 2p"], [24.4, 79.8, 2, "46% F 2p, 20% F 2s"], [26.5, 57.7, 2, "34% C 2s, 25% C 2p"], [33.8, 69.0, 2, "59% O 2s"], [38.8, 105.4, 8, "81% F 2s"], [40.1, 89.2, 4, "68% F 2s, 21% C 2s", "DFT's"], [285.7, 435.8, 6, "100% C 1s", "DFT's"], [524.4, 793.8, 2, "100% O 1s", "DFT's"], [675.3, 1012.8, 12, "100% F 1s", "DFT's"]], "BEB_cross_section_Å²": {"15 eV": 0.158, "20 eV": 1.56, "30 eV": 5.54, "50 eV": 10.3, "70 eV": 12.4, "100 eV": 13.4, "200 eV": 12.3, "500 eV": 8.19, "1000 eV": 5.22}, "its_peak": {"eV": 114, "Å²": 13.4}, "BEB_rate_coefficient_for_Maxwellian_electrons_m³_per_s": {"kT = 2 eV": 3.6e-17, "kT = 3 eV": 5.6e-16, "kT = 5 eV": 6.4e-15, "kT = 10 eV": 5.3e-14}, "agreement": "Its first level, at 12.50 eV, is 3% above ωB97M-V's vertical ionisation energy. Its peak is 19% above that on Hartree–Fock's levels, and its rate at kT = 3 eV is 55% above theirs."}, "in_ωB97M-V": {"dipole_moment_D": 0.54, "mean_polarisability_Å³": 7.17}, "atoms_in_ωB97X-D3(BJ)_Å": "O 0.000 0.000 0.000; C -0.175 -1.132 0.795; C -1.392 -1.941 0.315; F -2.485 -1.172 0.370; F -1.616 -3.025 1.065; F -1.239 -2.338 -0.961; C 1.129 -1.946 0.862; F 1.014 -3.038 1.623; F 1.525 -2.329 -0.365; F 2.100 -1.185 1.381; H 0.195 -0.277 -0.904; H -0.394 -0.795 1.811", "run_times": ["ωB97X-D3(BJ) relaxations of a neutral species, with its vibrations, and its single points in four functionals and with spin–orbit coupling, and its ions at that structure, its Hartree–Fock orbitals and its dipole in small fields, in PySCF (12 atoms): 803 s on 8 vCPUs (AMD EPYC).", "ωB97X-D3(BJ) single points of a neutral and its cation, with the neutral's Hartree–Fock orbitals and G0W0 levels, in PySCF (12 atoms): 78 s on 8 vCPUs (AMD EPYC)."]}